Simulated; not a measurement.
{"formula": "CaMnO3", "space_group": "Pnma", "property": "infrared spectrum", "method": {"name": "r²SCAN+U (U = 1.7 eV on Mn), from the harmonic vibrations at Γ and the Born charges, with those charges from Berry phases, and with the electronic permittivity in HSE06", "program": "dft", "known_error": "In our tests of r²SCAN on 200 measured infrared and Raman lines of 41 crystals, half of the frequencies were within 1.6% and nine in ten within 7%, soft ones worst, but no intensity was compared with a measurement; none of those tests was on a magnet."}, "notes": ["In our tests HSE06's electronic permittivity was 5% below the measured one in MnO, and 7 to 25% below PBEsol+U's in four oxides.", "By symmetry, the optical modes are 7Ag + 5B1g + 7B2g + 5B3g, seen in Raman spectra alone; 9B1u + 7B2u + 9B3u, seen in infrared spectra alone; and 8Au, seen in neither.", "The lines are at their harmonic, transverse frequencies. Stability away from Γ wasn't calculated. Intensities are areas, averaged over directions and for a mole of the formula as it's written. A relative one has the largest as 100, and is null where symmetry forbids the line. Brackets give the direction of the field that is absorbed. Only the main shares of the kinetic energy are given.", "The remaining notes are on the crystal's structure and ground state.", "In our tests on oxides, the gap in r²SCAN with a U missed measured ones by 0.5 eV on average, and was about as often too wide as too narrow.", "r²SCAN+U can choose the wrong magnetic order, or give one to a crystal that really has none."], "caution": "Some of these results are doubtful; see the notes after them.", "values": {"infrared_active_lines": 25, "strongest_line_cm-1": 282, "its_intensity_km_per_mol": 1431, "total_intensity_km_per_mol": 9405, "highest_polar_longitudinal_frequency_cm-1": 785, "lines": [{"frequency_cm-1": 152, "symmetry": "Au", "relative_intensity": null, "raman_active": false, "kinetic_energy": "Ca 54%, O 25%, Mn 21%"}, {"frequency_cm-1": 161, "symmetry": "Ag", "relative_intensity": null, "raman_active": true, "kinetic_energy": "Ca 61%, O 39%"}, {"frequency_cm-1": 176, "symmetry": "Ag", "relative_intensity": null, "raman_active": true, "kinetic_energy": "O 60%, Ca 40%"}, {"frequency_cm-1": 178, "symmetry": "B1u (∥ c)", "relative_intensity": 2, "raman_active": false, "kinetic_energy": "Ca 74%, Mn 18%"}, {"frequency_cm-1": 180, "symmetry": "B3u (∥ a)", "relative_intensity": 7, "raman_active": false, "kinetic_energy": "Ca 70%, Mn 19%"}, {"frequency_cm-1": 184, "symmetry": "B2g", "relative_intensity": null, "raman_active": true, "kinetic_energy": "Ca 65%, O 35%"}, {"frequency_cm-1": 192, "symmetry": "B2g", "relative_intensity": null, "raman_active": true, "kinetic_energy": "O 69%, Ca 31%"}, {"frequency_cm-1": 193, "symmetry": "B2u (∥ b)", "relative_intensity": 6, "raman_active": false, "kinetic_energy": "Mn 54%, O 42%"}, {"frequency_cm-1": 194, "symmetry": "B1g", "relative_intensity": null, "raman_active": true, "kinetic_energy": "O 90%"}, {"frequency_cm-1": 204, "symmetry": "Au", "relative_intensity": null, "raman_active": false, "kinetic_energy": "Mn 42%, Ca 38%, O 21%"}, {"frequency_cm-1": 226, "symmetry": "B2u (∥ b)", "relative_intensity": 9, "raman_active": false, "kinetic_energy": "Ca 57%, Mn 30%"}, {"frequency_cm-1": 229, "symmetry": "B3g", "relative_intensity": null, "raman_active": true, "kinetic_energy": "Ca 94%"}, {"frequency_cm-1": 238, "symmetry": "B1u (∥ c)", "relative_intensity": 3, "raman_active": false, "kinetic_energy": "Ca 57%, Mn 23%, O 20%"}, {"frequency_cm-1": 241, "symmetry": "B3u (∥ a)", "relative_intensity": 5, "raman_active": false, "kinetic_energy": "Ca 65%, Mn 22%"}, {"frequency_cm-1": 246, "symmetry": "B2g", "relative_intensity": null, "raman_active": true, "kinetic_energy": "Ca 96%"}, {"frequency_cm-1": 248, "symmetry": "Au", "relative_intensity": null, "raman_active": false, "kinetic_energy": "Mn 88%"}, {"frequency_cm-1": 262, "symmetry": "B1g", "relative_intensity": null, "raman_active": true, "kinetic_energy": "Ca 68%, O 32%"}, {"frequency_cm-1": 266, "symmetry": "Ag", "relative_intensity": null, "raman_active": true, "kinetic_energy": "Ca 81%, O 19%"}, {"frequency_cm-1": 275, "symmetry": "B3u (∥ a)", "relative_intensity": 55, "raman_active": false, "kinetic_energy": "Mn 53%, O 44%"}, {"frequency_cm-1": 282, "symmetry": "B1u (∥ c)", "relative_intensity": 100, "raman_active": false, "kinetic_energy": "O 60%, Mn 40%", "motion": "stretches Mn–O"}, {"frequency_cm-1": 285, "symmetry": "Au", "relative_intensity": null, "raman_active": false, "kinetic_energy": "O 63%, Mn 37%"}, {"frequency_cm-1": 286, "symmetry": "B3u (∥ a)", "relative_intensity": 32, "raman_active": false, "kinetic_energy": "O 81%, Mn 18%"}, {"frequency_cm-1": 288, "symmetry": "Ag", "relative_intensity": null, "raman_active": true, "kinetic_energy": "O 95%"}, {"frequency_cm-1": 296, "symmetry": "B2u (∥ b)", "relative_intensity": 89, "raman_active": false, "kinetic_energy": "Mn 59%, O 38%", "motion": "stretches Mn–O"}, {"frequency_cm-1": 317, "symmetry": "B1u (∥ c)", "relative_intensity": 1, "raman_active": false, "kinetic_energy": "O 73%, Ca 15%"}, {"frequency_cm-1": 335, "symmetry": "B3g", "relative_intensity": null, "raman_active": true, "kinetic_energy": "O 94%"}, {"frequency_cm-1": 337, "symmetry": "B3u (∥ a)", "relative_intensity": 65, "raman_active": false, "kinetic_energy": "O 65%, Mn 33%"}, {"frequency_cm-1": 339, "symmetry": "Ag", "relative_intensity": null, "raman_active": true, "kinetic_energy": "O 88%"}, {"frequency_cm-1": 342, "symmetry": "B2u (∥ b)", "relative_intensity": 41, "raman_active": false, "kinetic_energy": "O 54%, Mn 38%", "motion": "stretches Mn–O"}, {"frequency_cm-1": 355, "symmetry": "B1u (∥ c)", "relative_intensity": 51, "raman_active": false, "kinetic_energy": "O 67%, Mn 21%"}, {"frequency_cm-1": 369, "symmetry": "Au", "relative_intensity": null, "raman_active": false, "kinetic_energy": "O 71%, Mn 25%"}, {"frequency_cm-1": 380, "symmetry": "B1g", "relative_intensity": null, "raman_active": true, "kinetic_energy": "O 80%, Ca 20%"}, {"frequency_cm-1": 381, "symmetry": "B3u (∥ a)", "relative_intensity": 0, "raman_active": false, "kinetic_energy": "O 41%, Mn 32%, Ca 27%"}, {"frequency_cm-1": 382, "symmetry": "B2g", "relative_intensity": null, "raman_active": true, "kinetic_energy": "O 95%"}, {"frequency_cm-1": 413, "symmetry": "Au", "relative_intensity": null, "raman_active": false, "kinetic_energy": "Mn 82%", "motion": "stretches Mn–O"}, {"frequency_cm-1": 416, "symmetry": "B2u (∥ b)", "relative_intensity": 15, "raman_active": false, "kinetic_energy": "Mn 78%, O 22%", "motion": "stretches Mn–O"}, {"frequency_cm-1": 417, "symmetry": "B1u (∥ c)", "relative_intensity": 0, "raman_active": false, "kinetic_energy": "O 68%, Mn 32%"}, {"frequency_cm-1": 422, "symmetry": "B1u (∥ c)", "relative_intensity": 21, "raman_active": false, "kinetic_energy": "Mn 63%, O 35%"}, {"frequency_cm-1": 445, "symmetry": "B2g", "relative_intensity": null, "raman_active": true, "kinetic_energy": "O 99%"}, {"frequency_cm-1": 454, "symmetry": "B1u (∥ c)", "relative_intensity": 0, "raman_active": false, "kinetic_energy": "Mn 53%, O 36%"}, {"frequency_cm-1": 466, "symmetry": "B3g", "relative_intensity": null, "raman_active": true, "kinetic_energy": "O 100%"}, {"frequency_cm-1": 466, "symmetry": "B3u (∥ a)", "relative_intensity": 6, "raman_active": false, "kinetic_energy": "O 57%, Mn 41%"}, {"frequency_cm-1": 474, "symmetry": "Ag", "relative_intensity": null, "raman_active": true, "kinetic_energy": "O 99%"}, {"frequency_cm-1": 484, "symmetry": "Au", "relative_intensity": null, "raman_active": false, "kinetic_energy": "O 95%", "motion": "stretches Mn–O"}, {"frequency_cm-1": 497, "symmetry": "B2g", "relative_intensity": null, "raman_active": true, "kinetic_energy": "O 99%"}, {"frequency_cm-1": 498, "symmetry": "B2u (∥ b)", "relative_intensity": 8, "raman_active": false, "kinetic_energy": "O 98%", "motion": "stretches Mn–O"}, {"frequency_cm-1": 516, "symmetry": "B3u (∥ a)", "relative_intensity": 30, "raman_active": false, "kinetic_energy": "O 71%, Mn 29%", "motion": "stretches Mn–O"}, {"frequency_cm-1": 526, "symmetry": "Au", "relative_intensity": null, "raman_active": false, "kinetic_energy": "O 98%", "motion": "stretches Mn–O"}, {"frequency_cm-1": 537, "symmetry": "B3u (∥ a)", "relative_intensity": 21, "raman_active": false, "kinetic_energy": "O 83%, Mn 15%", "motion": "stretches Mn–O"}, {"frequency_cm-1": 543, "symmetry": "B2u (∥ b)", "relative_intensity": 51, "raman_active": false, "kinetic_energy": "O 99%", "motion": "stretches Mn–O"}, {"frequency_cm-1": 556, "symmetry": "B1u (∥ c)", "relative_intensity": 38, "raman_active": false, "kinetic_energy": "O 98%", "motion": "stretches Mn–O"}, {"frequency_cm-1": 588, "symmetry": "B1g", "relative_intensity": null, "raman_active": true, "kinetic_energy": "O 100%", "motion": "stretches Mn–O"}, {"frequency_cm-1": 593, "symmetry": "B3g", "relative_intensity": null, "raman_active": true, "kinetic_energy": "O 100%", "motion": "stretches Mn–O"}, {"frequency_cm-1": 594, "symmetry": "Ag", "relative_intensity": null, "raman_active": true, "kinetic_energy": "O 100%", "motion": "stretches Mn–O"}, {"frequency_cm-1": 722, "symmetry": "B1g", "relative_intensity": null, "raman_active": true, "kinetic_energy": "O 98%", "motion": "stretches Mn–O"}, {"frequency_cm-1": 736, "symmetry": "B2g", "relative_intensity": null, "raman_active": true, "kinetic_energy": "O 100%", "motion": "stretches Mn–O"}, {"frequency_cm-1": 764, "symmetry": "B3g", "relative_intensity": null, "raman_active": true, "kinetic_energy": "O 100%", "motion": "stretches Mn–O"}]}, "structure": {"cell": {"a": 5.281, "b": 7.433, "c": 5.248}, "sites": [["Ca", "4c", 0.0381, 0.25, 0.4929], ["Mn", "4a", 0, 0, 0], ["O", "4c", 0.4879, 0.25, 0.5697], ["O", "8d", 0.2121, 0.5361, 0.7112]], "relaxed_in": "r²SCAN+U (U = 1.7 eV on Mn)", "starting_structure": "a calculated one from the Materials Project"}, "ground_state": {"method": "r²SCAN+U", "program": "dft", "energy_above_hull_meV_per_atom": 12, "magnetic_order": "antiferromagnetic"}, "notes_on_the_results": {"notes": ["Only a few kinds of bond are examined in naming a mode's motion, so it may also stretch others. The measured lines, matched by symmetry and order, are as quoted by Bhattacharjee et al. (arXiv:0712.3948).", "The second strongest line, at 296 cm⁻¹, is 89% as strong as the strongest, so a small error could make them change places.", "The Born charges, as means over directions and each element's atoms, are 2.45 for Ca, 6.42 for Mn and −2.96 for O. A line's dipole needn't follow from the mean Born charges, since their principal values run from −5.60 to −1.58 for O."]}, "run_times": {"this_property": ["r²SCAN+U finite-difference Γ-point phonons with their ground state (20 atoms, 72 k-points, spin-polarised): 13 min on 16 vCPUs (AMD EPYC).", "r²SCAN+U single point with Berry-phase polarisation, 18 runs (20 atoms, 144 k-points, spin-polarised): 52 s to 2.0 min each on 16 vCPUs (AMD EPYC), summing to 30 min.", "HSE06 single point (20 atoms, 24 k-points, spin-polarised): 36 s on 16 vCPUs (AMD EPYC).", "HSE06 DFPT permittivity and Born charges with their ground state (20 atoms, 24 k-points, 384-point k-mesh for the field's response in a reduced basis, 18-point k-mesh for the exact exchange in that response, spin-polarised): 54 min on 32 vCPUs (AMD EPYC).", "Together these used 40 vCPU-hours."]}}